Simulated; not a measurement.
{"formula": "CaZnO2", "space_group": "Pnma", "property": "Raman spectrum", "method": {"name": "harmonic modes at Γ, from force constants, Born charges and Raman tensors by perturbation theory in r²SCAN, with Placzek's formula for a powder's areas at 532 nm and 300 K, off resonance", "program": "The DFT code, with our own scripts for the modes, their symmetries and their areas", "known_error": "In our tests on 40 insulators, half of 110 measured Raman lines were met within 1.4%, and nine in ten within 7%; the line of largest area was the one that is measured strongest in 8 of 10 crystals (whose spectra we took from memory), and no efficiency was set against a measured one."}, "notes": ["Strongest means of largest area. Widths aren't calculated, and a narrow line may stand taller.", "Only a few kinds of bond are examined in naming a mode's motion, so it may also stretch others.", "The remaining notes are on the crystal's structure and ground state.", "The gap in r²SCAN is typically 20 to 30% too narrow, by our tests."], "caution": "Some of these results are doubtful; see the notes after them.", "structure": {"cell": {"a": 5.58, "b": 3.183, "c": 10.709}, "sites": [["Ca", "4c", 0.1255, 0.25, 0.1417], ["Zn", "4c", 0.3705, 0.25, 0.8887], ["O", "4c", 0.1081, 0.25, 0.7446], ["O", "4c", 0.2471, 0.25, 0.4803]], "relaxed_in": "r²SCAN", "starting_structure": "a calculated one from the Alexandria database"}, "values": {"lines_allowed_by_symmetry": 24, "strongest_line_cm-1": 432, "strongest_line_percent_of_area": 33, "strongest_line_efficiency_1e-9_per_cm_per_sr": 77, "total_efficiency_1e-9_per_cm_per_sr": 230, "lines": [{"frequency_cm-1": 52, "symmetry": "Ag", "area_percent_of_strongest": 79, "kinetic_energy_and_motion": "Zn 70%, Ca 20%"}, {"frequency_cm-1": 96, "symmetry": "B1g", "area_percent_of_strongest": 4, "kinetic_energy_and_motion": "Zn 50%, Ca 32%, O 18%"}, {"frequency_cm-1": 107, "symmetry": "B2g", "area_percent_of_strongest": 5, "kinetic_energy_and_motion": "Zn 83%"}, {"frequency_cm-1": 133, "symmetry": "B3g", "area_percent_of_strongest": 7, "kinetic_energy_and_motion": "Zn 91%"}, {"frequency_cm-1": 157, "symmetry": "B1g", "area_percent_of_strongest": "<1", "kinetic_energy_and_motion": "Ca 45%, Zn 40%"}, {"frequency_cm-1": 157, "symmetry": "Ag", "area_percent_of_strongest": 6, "kinetic_energy_and_motion": "Zn 56%, Ca 33%"}, {"frequency_cm-1": 176, "symmetry": "B3g", "area_percent_of_strongest": 4, "kinetic_energy_and_motion": "Ca 97%"}, {"frequency_cm-1": 183, "symmetry": "Ag", "area_percent_of_strongest": 9, "kinetic_energy_and_motion": "Ca 48%, O 33%, Zn 19%"}, {"frequency_cm-1": 186, "symmetry": "B2g", "area_percent_of_strongest": "<1", "kinetic_energy_and_motion": "Zn 79%, O 15%"}, {"frequency_cm-1": 227, "symmetry": "B3g", "area_percent_of_strongest": "<1", "kinetic_energy_and_motion": "O 98%"}, {"frequency_cm-1": 234, "symmetry": "B2g", "area_percent_of_strongest": "<1", "kinetic_energy_and_motion": "Ca 86%"}, {"frequency_cm-1": 263, "symmetry": "B2g", "area_percent_of_strongest": 4, "kinetic_energy_and_motion": "Ca 68%, O 20%"}, {"frequency_cm-1": 265, "symmetry": "Ag", "area_percent_of_strongest": 12, "kinetic_energy_and_motion": "O 66%, Ca 23%"}, {"frequency_cm-1": 281, "symmetry": "B1g", "area_percent_of_strongest": "<1", "kinetic_energy_and_motion": "O 76%, Ca 23%"}, {"frequency_cm-1": 307, "symmetry": "Ag", "area_percent_of_strongest": 2, "kinetic_energy_and_motion": "Ca 44%, O 44%"}, {"frequency_cm-1": 330, "symmetry": "Ag", "area_percent_of_strongest": 14, "kinetic_energy_and_motion": "O 53%, Ca 30%, Zn 17%"}, {"frequency_cm-1": 348, "symmetry": "B2g", "area_percent_of_strongest": 4, "kinetic_energy_and_motion": "O 81%"}, {"frequency_cm-1": 412, "symmetry": "B2g", "area_percent_of_strongest": 1, "kinetic_energy_and_motion": "O 86%; stretches Zn–O"}, {"frequency_cm-1": 432, "symmetry": "B3g", "area_percent_of_strongest": 13, "kinetic_energy_and_motion": "O 91%; stretches Zn–O"}, {"frequency_cm-1": 432, "symmetry": "Ag", "area_percent_of_strongest": 100, "kinetic_energy_and_motion": "O 97%; stretches Zn–O"}, {"frequency_cm-1": 433, "symmetry": "B1g", "area_percent_of_strongest": 13, "kinetic_energy_and_motion": "O 91%; stretches Zn–O"}, {"frequency_cm-1": 471, "symmetry": "Ag", "area_percent_of_strongest": 7, "kinetic_energy_and_motion": "O 85%; stretches Zn–O"}, {"frequency_cm-1": 524, "symmetry": "B2g", "area_percent_of_strongest": "<1", "kinetic_energy_and_motion": "O 90%"}, {"frequency_cm-1": 630, "symmetry": "B2g", "area_percent_of_strongest": 14, "kinetic_energy_and_motion": "O 91%; stretches Zn–O"}], "optical_modes_by_where_symmetry_allows_them": {"Raman": "8Ag + 4B1g + 8B2g + 4B3g", "infrared": "7B1u + 3B2u + 7B3u", "neither Raman nor infrared": "4Au"}, "mean_electronic_permittivity": 4.02}, "ground_state": {"method": "r²SCAN", "program": "dft", "energy_above_hull_meV_per_atom": 34, "magnetic_order": "none"}, "notes_on_the_results": {"notes": ["The line at 52 cm⁻¹ is 79% as strong as the strongest, so the calculation's error could make them change places.", "A spectrum might not resolve the strongest and the lines at 432.3 and 433.3 cm⁻¹. As one line, they would have an efficiency of 96.9 × 10⁻⁹ per cm and steradian, but only vibrations that symmetry makes equal count as one line here.", "In the vibration at 432 cm⁻¹, with the largest move of an atom taken as 0.1 Å, the first-order changes of length include −0.05 to +0.06 Å for Zn–O (1.95 to 2.13 Å long, and changing most at 1.98) and −0.06 to 0.00 Å for Ca–O (2.39 to 2.48 Å long, and changing most at 2.45).", "For the three strongest lines, the sites with at least 15% of the kinetic energy are: O2 (80%) and O1 (17%) in the Ag line at 432 cm⁻¹; Zn (70%) and Ca (20%) in the Ag line at 52 cm⁻¹; O1 (90%) in the B2g line at 630 cm⁻¹. An element's sites are numbered in the structure's order.", "With a least direct gap of only 2.73 eV in r²SCAN, the Raman strengths are rough, and in our test a gap of 1.2 eV gave ZnO the wrong strongest line. They grow fast as a gap narrows, so any error in the gap shows in them, and a laser of 2.33 eV that is near the real gap, or above it, gives other strengths, by resonance.", "A separate calculation of its harmonic spectrum, by frozen waves, found no imaginary mode at its own wavevectors."]}, "run_times": {"this_property": ["r²SCAN DFPT Γ-point phonons, permittivity and Born charges with their ground state (16 atoms, 80 k-points, further k-points of its own for the field's response): 37 s on 16 vCPUs (AMD EPYC).", "r²SCAN DFPT Raman tensors and χ⁽²⁾ with their ground state (16 atoms, 84 k-points, 162-point k-mesh for the density and further k-points of its own for the field's response): 2.3 min on 16 vCPUs (Intel Xeon).", "Together these used 47 vCPU-minutes."]}}